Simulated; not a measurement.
{"formula": "TaGaAs", "space_group": "P4/nmm", "property": "relaxed structure and formation energy", "method": {"name": "r²SCAN", "program": "dft", "known_error": "On compounds other than oxides and halides in our tests, it missed measured formation enthalpies by 0.06 eV per atom and volumes by 1.6% on average. Its competing phases and elements may have used any of our builds. Put on one zero, their energies agreed within 0.13 meV per atom in nine of ten, but about one magnetic run in fifty ended in another state."}, "notes": ["A learned potential took the relaxation's first steps, and DFT finished it. No distortion of lower symmetry was looked for, except any that an order of spins or orbitals brings, so the crystal may be unstable against one.", "The values with spin–orbit coupling rest on a further run, with no atom moved. All the others leave it out.", "The hull is built from a list of measured and predicted phases of these elements, in the same method. Most of those were relaxed by a learned potential and then loosely by DFT, which in a few left the potential's cell as it was.", "In our tests the cohesive energies of 22 transition metals missed by 0.4 eV per atom on average, and a compound carries its elements' errors in proportion.", "The states at the Fermi level are averaged over about 0.1 eV.", "Our list of phases has no other structure of this formula, so none was compared."], "structure": {"origin_choice": 2, "cell": {"a": 3.544, "c": 8.056}, "sites": [["Ta", "2c", 0.25, 0.25, 0.2691], ["Ga", "2a", 0.75, 0.25, 0], ["As", "2c", 0.25, 0.25, 0.614]], "relaxed_in": "r²SCAN", "before_relaxation": {"source": "a calculated one from the Alexandria database", "space_group": "P4/nmm", "origin_choice": 2, "cell": {"a": 3.569, "c": 8.108}, "sites": [["Ta", "2c", 0.25, 0.25, 0.269], ["Ga", "2a", 0.75, 0.25, 0], ["As", "2c", 0.25, 0.25, 0.614]]}}, "values": {"formation_energy_eV_per_atom": -0.391, "energy_above_hull_meV_per_atom": 82, "cohesive_energy_eV_per_atom": 4.95, "band_gap_eV": 0.0, "states_at_fermi_level_per_eV_per_atom": 0.36, "unenhanced_sommerfeld_coefficient_mJ_per_K2_per_mol_of_atoms": 0.86, "density_g_per_cm3": 10.69, "volume_Å3_per_atom": 16.86, "magnetic_order": "none", "formation_energy_with_spin_orbit_eV_per_atom": -0.39, "band_gap_with_spin_orbit_eV": 0.0, "states_at_fermi_level_with_spin_orbit_per_eV_per_atom": 0.36, "dimensions_of_bonding": 3, "is_polar": false, "nearest_neighbours_Å": {"Ga–Ga": 2.51, "Ta–As": 2.68}, "neighbours": {"Ta": "5 As (4 at 2.68 and 1 at 2.78 Å), 4 Ga at 2.80 Å and 4 Ta at 3.54 Å", "Ga": "4 Ga at 2.51 Å and 4 Ta at 2.80 Å", "As": "5 Ta (4 at 2.68 and 1 at 2.78 Å) and 4 As at 3.11 Å"}, "lowest_mixture_of_other_formulas": [{"formula": "GaAs", "space_group": "F-43m", "share_of_atoms": 0.4, "formation_energy_eV_per_atom": -0.454, "structure_is_from": "the Materials Project"}, {"formula": "Ta3Ga2", "space_group": "P4/mbm", "share_of_atoms": 0.333, "formation_energy_eV_per_atom": -0.364, "structure_is_from": "the Materials Project"}, {"formula": "TaAs", "space_group": "I4_1md", "share_of_atoms": 0.267, "formation_energy_eV_per_atom": -0.636, "structure_is_from": "the Materials Project"}], "energy_above_that_mixture_meV_per_atom": 82}, "notes_on_the_results": {"notes": ["Through its 5 As, Ta shares edges with 8 Ta, and corners with 4 Ta (Ta–As–Ta 139°). That count leaves out Ga.", "The formation energy is relative to bcc Ta, α-Ga and black As (not its usual form).", "No lower state came from starting with parallel spins."]}, "run_times": {"relaxation_and_ground_state": ["The learned potential PET-MAD, first guess at the structure, which DFT may not use (6 atoms): 11 s on 4 vCPUs (AMD EPYC).", "r²SCAN single point, 5 runs (6 atoms): from 7 s (294 k-points, light settings) to 13 s (864 k-points) on 4 vCPUs (Intel Xeon), summing to 50 s.", "r²SCAN relaxation (6 atoms, 384 k-points, 5 steps): 14 s on 4 vCPUs (Intel Xeon).", "r²SCAN relaxation (6 atoms, 864 k-points, 5 steps): 14 s on 16 vCPUs (Intel Xeon).", "r²SCAN single point with band energies (6 atoms, 432 k-points, bands at 214 k-points): 23 s on 4 vCPUs (Intel Xeon).", "r²SCAN single point with density of states (6 atoms, 216 k-points, 1,728-point k-mesh for the density of states): 17 s on 4 vCPUs (Intel Xeon).", "r²SCAN+SOC single point with density of states (6 atoms, 216 k-points, 1,728-point k-mesh for the density of states): 14 s on 16 vCPUs (Intel Xeon).", "Together these used 15 vCPU-minutes."]}}